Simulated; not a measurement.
{"formula": "Ba2Ge5Si3O18", "space_group": "P-6", "property": "piezoelectric response", "method": {"name": "r²SCAN, from the Berry phases and stresses of strained cells, the Born charges and the vibrations at Γ, at 0 K", "program": "dft", "known_error": "In our tests of r²SCAN on three crystals like wurtzite, d₃₃ was 2 to 20% from the measured one, and a soft crystal's coefficients, or those whose electrons' and atoms' parts largely cancel, can be much further off."}, "notes": ["The coefficients are the independent ones of one domain, in Voigt's notation, with x along a and y in the plane of a and b. e is for a held strain, and d for a free crystal. Both change sign in the inverted crystal.", "The remaining notes are on the crystal's structure and ground state.", "The gap in r²SCAN is typically 20 to 30% too narrow, by our tests."], "caution": "Some of these results are doubtful; see the notes after them.", "structure": {"cell": {"a": 6.692, "c": 9.763}, "sites": [["Ba", "2g", 0, 0, 0.2532], ["Ge", "2h", "1/3", "2/3", 0.2579], ["Ge", "3j", 0.4496, 0.0247, 0], ["Si", "3k", 0.457, 0.4153, 0.5], ["O", "3j", 0.3845, 0.2518, 0], ["O", "3k", 0.4105, 0.1481, 0.5], ["O", "6l", 0.0987, 0.6666, 0.3628], ["O", "6l", 0.1152, 0.4237, 0.1487]], "relaxed_in": "r²SCAN", "starting_structure": "a calculated one from the Materials Project"}, "values": {"largest_longitudinal_e_C_per_m2": 0.06, "largest_longitudinal_d_pC_per_N": 0.5, "largest_shear_d_pC_per_N": 1.0, "size_of_hydrostatic_d_pC_per_N": 0.0, "largest_longitudinal_g_mV_m_per_N": 6.6, "largest_thickness_coupling_k2_percent": 0.0, "largest_shear_thickness_coupling_k2_percent": 0.1, "largest_clamped_film_e31f_C_per_m2": 0.08, "largest_harvesting_figure_GPa": 0.09, "e_C_per_m2": {"e11": 0.06, "e22": 0.01}, "d_pC_per_N": {"d11": 0.5, "d22": 0.0}, "elastic_constants_GPa": {"C11": 197, "C12": 71.9, "C13": 89.3, "C33": 245, "C44": 56.6}}, "ground_state": {"method": "r²SCAN", "program": "dft", "energy_above_hull_meV_per_atom": 12, "magnetic_order": "none"}, "notes_on_the_results": {"notes": ["The longitudinal e is largest in size along (x, y, z) = (0.53, 0.85, 0.00), at −0.06 C/m². Of that, +0.02 comes from the electrons with the atoms held, and −0.08 from the atoms' shifts, to which the vibration at 786 cm⁻¹ (87% O and 10% Ge, by kinetic energy) gives −0.10.", "A plate's most nearly longitudinal thickness vibration has a coupling k² of under 0.1%, however the plate is cut. A shear thickness vibration's k² is up to 0.1%, with the normal along (x, y, z) = (0.03, 1.00, 0.00). Its motion is along (x, y, z) = (1.00, −0.03, 0.00), with an e of 0.06 C/m² in size and a stiffness at zero field of 62.8 GPa. The static permittivity along that normal is 8.1.", "In a film that its substrate holds in the plane, the transverse coefficient e₃₁,f, which is the charge on its faces for a stretch in the plane, is up to 0.08 C/m² in size, with the film's normal along (x, y, z) = (0.53, 0.85, 0.00). With that normal, e₃₁,f is +0.08 C/m² for a stretch along (x, y, z) = (0.85, −0.53, 0.00), against +0.03 for one across that. Of the +0.08, −0.02 comes from the electrons with the atoms held, and +0.10 from the atoms' shifts, to which the vibration at 786 cm⁻¹ (87% O and 10% Ge, by kinetic energy) gives +0.14. The harvesting figure e₃₁,f²/ε is up to 0.09 GPa, with the normal along (x, y, z) = (0.53, 0.85, 0.00), where the film's relative permittivity is 8.1.", "In size, the largest longitudinal d is 0.5 pC/N, along (x, y, z) = (0.53, 0.85, 0.00). The largest voltage coefficient g of a plate with electrodes on its faces, which is d over the free crystal's permittivity, both along its normal, is 6.6 mV m/N, along (x, y, z) = (0.53, 0.85, 0.00). The largest shear coefficient of any cut is 1.0 pC/N in size, with the field along (x, y, z) = (0.03, 1.00, 0.00), and the shear in a plane that contains the field. The crystal isn't polar, so an equal pressure on all sides gives no polarisation.", "No total e here reaches 0.1 C/m², and two programs' values can differ by 0.02 C/m², so e and the figures that follow from it are rough."]}, "run_times": {"this_property": ["r²SCAN DFPT Γ-point phonons, permittivity and Born charges with their ground state (28 atoms, 48 k-points, further k-points of its own for the field's response): 59 s on 16 vCPUs (AMD EPYC).", "r²SCAN single point with Berry-phase polarisation, 3 runs (28 atoms, 48 k-points): 21 to 22 s each on 4 vCPUs (AMD EPYC), summing to 65 s.", "r²SCAN single point with Berry-phase polarisation, 2 runs (28 atoms, 48 k-points): 11 to 14 s each on 16 vCPUs (AMD EPYC).", "Together these used 27 vCPU-minutes."]}}